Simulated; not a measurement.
{"formula": "Sr3Ga3NbSi2O14", "space_group": "P321", "property": "second-order optical susceptibility", "method": {"name": "r²SCAN perturbation theory to third order, for the electrons at low frequency with the ions held", "program": "The DFT code, with our own scripts for the figures over directions", "known_error": "In our tests on 17 crystals with gaps over 1.5 eV in r²SCAN, a main entry was typically 15% from the one measured with infrared light and at worst 3 times it, in NaNO₂, and small entries were far rougher."}, "notes": ["The response has local fields but no excitons, and keeps r²SCAN's own gap, which is about 4.2 eV on its k-mesh, though a mesh can miss the band edges.", "d is half of χ⁽²⁾, in Voigt's notation with x along a and z along c. Symmetry, and Kleinman's at low frequency, gives the entries that aren't listed, and all change sign in the inverted crystal.", "A powder's d is Kurtz and Perry's root mean square over orientations, which ignores phase matching. The largest d is a size, without its sign.", "Miller's ratio is the powder's d over the cube of the mean linear susceptibility.", "The remaining notes are on the crystal's structure and ground state.", "In a wide-gap oxide of Ti, V, Nb, Ta, Mo or W, the gap in r²SCAN is typically 0 to 15% below the measured edge of absorption, by our tests."], "caution": "The crystal's structure or ground state is in some doubt; see the notes after the results.", "values": {"powder_d_pm_per_V": 0.63, "largest_d_with_pump_and_harmonic_polarised_alike_pm_per_V": 0.91, "light_polarised_for_that_d": "along a", "d_pm_per_V": {"d11": -0.91}, "refractive_indices_for_light_polarised": {"across c": 1.792, "along c": 1.866}, "miller_ratio_pm_per_V": 0.051}, "structure": {"cell": {"a": 8.3, "c": 5.081}, "sites": [["Sr", "3e", 0.4281, 0, 0], ["Ga", "3f", 0.746, 0, 0.5], ["Nb", "1a", 0, 0, 0], ["Si", "2d", "1/3", "2/3", 0.464], ["O", "2d", "1/3", "2/3", 0.7782], ["O", "6g", 0.0941, 0.2217, 0.7682], ["O", "6g", 0.1668, 0.6927, 0.3305]], "relaxed_in": "r²SCAN", "starting_structure": "a calculated one from the Materials Project"}, "ground_state": {"method": "r²SCAN", "program": "dft", "energy_above_hull_meV_per_atom": 0, "magnetic_order": "none"}, "notes_on_the_results": {"notes": ["The remaining notes are on the crystal's structure and ground state.", "Learned potentials relaxed some other structures of this formula and put them higher, and DFT didn't calculate them, so one may still be lower."]}, "run_times": {"this_property": ["r²SCAN DFPT Raman tensors and χ⁽²⁾ with their ground state (23 atoms, 12 k-points, 36-point k-mesh for the density and further k-points of its own for the field's response): 73 s on 16 vCPUs (AMD EPYC)."]}}